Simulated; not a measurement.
{"formula": "HfO2", "space_group": "Pca2_1", "property": "point defect", "of": {"defect": "V on Hf's site"}, "method": {"name": "HSE06 supercell at one k-point, with the atoms relaxed from where r²SCAN left them after a search in PBEsol, and corrected for its size, with r²SCAN's changes of energy in a larger supercell of 192 atoms", "program": "VASP 6.6.1, with our DFT code for the band gap and the permittivities, and pydefect 0.10.1 for the correction", "known_error": "Twelve levels of V to Ni in five semiconductors, none an oxide or halide, lay 0.2 eV too near the valence band on average and up to 0.75; those tests had no larger supercell and no relaxation in the hybrid. This method failed a later check on 3d metals on a host atom's site, though it would have passed without the cases in Ge. It missed 10 of 29 measured levels, and we allowed at most a fifth. With each missed one put at a band edge, it was off by 22% of the gap on average, and a guess of mid-gap by 22%. That leaves out 16 more, which it hadn't settled or hadn't been run for. Of the 14 in hosts other than Ge it missed 1, and was off by 9%, against that guess's 22%."}, "notes": ["Charges from +1 to −3 were calculated, in a supercell of 96 atoms whose images lie 10.5 Å apart. There, at one mean-value k-point, away from Γ, VASP relaxed 48 defect structures with PBEsol, and then, with r²SCAN, the best at each charge that the defect held. A relaxation stops, often at its first step in the second functional, once it is predicted to gain under 4 meV more in the first or 8 meV in the second, and that gain is counted. One that runs out of steps may have up to 50 meV left. The size correction (after Kumagai and Oba) uses a static permittivity of 19 to 24 by axis.", "Where V has a partly filled d or f shell, its levels are less sure, since its starting structures and spins come from semilocal functionals, and a hybrid too can misplace such a shell.", "Only the nearest neighbours are listed, so longer bonds may be left out.", "The remaining notes are on the crystal's structure and ground state.", "The gap in r²SCAN is typically 20 to 30% too narrow, by our tests."], "caution": "Some of these results are doubtful; see the notes after them.", "values": {"host_band_gap_eV": 6.08, "stable_charges": [1, 0, -1, -2], "transition_levels": [{"charges": "+1/0", "above_valence_band_eV": 1.62, "below_conduction_band_eV": 4.46}, {"charges": "0/-1", "above_valence_band_eV": 2.34, "below_conduction_band_eV": 3.75}, {"charges": "-1/-2", "above_valence_band_eV": 4.37, "below_conduction_band_eV": 1.71}], "capture_of_a_carrier": {"charge_before": 0, "captures": "electron", "zero_phonon_line_eV": 3.75, "relaxation_energy_eV": 1.48, "mean_phonon_energy_meV": 73, "huang_rhys_factor": 20.2, "classical_barrier_to_nonradiative_capture_eV": 0.86, "emission_peak_if_radiative_eV": 2.26, "emission_width_at_300_K_eV": 0.82}}, "structure": {"cell": {"a": 5.247, "b": 5.031, "c": 5.06}, "sites": [["Hf", "4a", 0.0325, 0.233, 0], ["O", "4a", 0.133, 0.43, 0.3602], ["O", "4a", 0.2321, 0.9611, 0.7499]], "relaxed_in": "r²SCAN", "starting_structure": "a calculated one from the Materials Project"}, "ground_state": {"method": "r²SCAN", "program": "our DFT code", "energy_above_hull_meV_per_atom": 20, "magnetic_order": "none"}, "notes_on_the_results": {"notes": ["VASP then relaxed the perfect cell and six of the defect's structures in HSE06, on the same lattice. The perfect cell's atoms moved by up to 0.01 Å, which gained 0.02 eV, and the defect's structures were given the same moves beforehand. The valence-band top is the perfect cell's highest level, moved by r²SCAN's step from its k-point to the true top, and the gap of 6.1 eV is HSE06's by our DFT code. These values leave out spin–orbit coupling, which narrows the ground state's gap by 0.05 eV.", "With r²SCAN, VASP also relaxed the states that are stable or nearly so in a larger supercell, of 192 atoms whose images lie 14.3 Å apart, and corrected them likewise. That changed their energies by +0.03 eV at +1, +0.01 eV at 0, +0.01 eV at −1 and +0.01 eV at −2. HSE06 wasn't run in that cell, and its energies at those charges are given the same changes.", "As the Fermi level rises through the gap, the defect's charge goes from +1 to 0, then −1, then −2. (+1/0) lies 1.62 eV above the valence-band top and 4.46 eV below the conduction-band bottom. (0/−1) lies 2.34 eV above the valence-band top and 3.75 eV below the conduction-band bottom. (−1/−2) lies 4.37 eV above the valence-band top and 1.71 eV below the conduction-band bottom.", "Counting from the valence-band top, the study from r²SCAN's energies, in the same gap, has (+1/0) at 2.10 eV; (0/−1) at 2.65 eV; (−1/−2) at 4.44 eV.", "At a charge of +1, it has 6 O at 1.68 to 2.22 Å, where Hf had 7 O at 2.03 to 2.25 Å (of which 1 O is now 2.83 Å away). At a charge of 0, with one unpaired electron and 90% of the atoms' spin on one V, it has 6 O at 1.76 to 2.17 Å, where Hf had 7 O at 2.03 to 2.25 Å (of which 1 O is now 2.78 Å away). At a charge of −1, with two unpaired electrons and 97% of the atoms' spin on one V, it has 7 O at 2.04 to 2.43 Å, where Hf had 7 O at 2.03 to 2.25 Å. At a charge of −2, with three unpaired electrons and 97% of the atoms' spin on one V, it has 6 O at 2.10 to 2.35 Å, where Hf had 7 O at 2.03 to 2.25 Å (of which 1 O is now 2.74 Å away), and lies 0.3 Å off the site.", "The defect's own relaxation in HSE06 gained 0.05 eV at +1, 0.01 eV at 0, 0.01 eV at −1, 0.01 eV at −2 and 0.07 eV at −3.", "At a charge of 0 the defect can capture an electron from the conduction-band bottom, which frees 3.75 eV. The atoms then move, by 3.4 amu^½ Å in mass-weighted distance, and give 1.48 eV to phonons, so the emission peaks at 2.26 eV. Of that relaxation, 0.35 eV is the correction for the cell's size, mostly for the ions' polarisation beyond it. The motion and its forces are only those within the cell. By the forces that set off that motion, the phonons' mean energy is 73 meV, and so the Huang–Rhys factor is 20. That makes the band 0.78 eV wide at half its height in the cold, and 0.82 eV at 300 K. The two states' parabolas cross 0.86 eV up, which is the classical barrier to capture without light. Any error in HSE06's gap passes into these energies. Stiff modes rule the phonons' mean energy, so the Huang–Rhys factor is a lower bound. This isn't the light of a transition within V's own d or f shells, which wasn't calculated. In our one test, HSE06 put the emission of C in GaN 0.6 eV too low.", "HSE06 often makes so wide a gap too narrow, by a few tenths of an eV or, in the widest, by over 2 eV, so levels may lie further from one edge or both than is given, and one just inside the true gap may be missed.", "The functionals r²SCAN, HSE06 and DD-RSH-CAM agree that this defect can turn positive (a donor level) or negative (an acceptor level), and that it is stable at a charge of +1, 0, −1 and −2. A level counts here however deep it is, and needn't dope the crystal. Further charges may be stable in r²SCAN. Of the levels that can be compared, (+1/0) differs most: r²SCAN, HSE06 and DD-RSH-CAM put it 35%, 27% and 21% of the way up their gaps, and differ by 14% of the gap. These results aren't independent: each hybrid starts from r²SCAN's structures and spins and tries no other charge, and r²SCAN takes HSE06's band edges.", "Across a series of dopants on Hf's site in this crystal, r²SCAN, HSE06 and DD-RSH-CAM mostly agree on the trend of the levels that all three give as values. Among 10 dopants, 29 pairs of those levels have the same charges and lie at least 5% of the gap apart in some functional, and all three put 26 of these pairs in the same order. That leaves out any level that one of them doesn't settle, on which they may agree less. On whether a dopant can turn positive, negative, both or neither anywhere in the gap, they agree for 10 of the 10 whose stable charges all three give.", "The remaining notes are on the crystal's structure and ground state.", "The crystal lies 20 meV per atom above another structure of this formula, a measured one (COD 1528988) in space group P2_1/c."]}, "run_times": {"this_property": ["Our DFT code, r²SCAN single point (12 atoms, 96 k-points): 13 s on 4 vCPUs (AMD EPYC).", "Our DFT code, HSE06 single point with band energies (12 atoms, 36 k-points, bands at 10 k-points): 60 s on 16 vCPUs (AMD EPYC).", "Our DFT code, r²SCAN single point with band energies (12 atoms, 128 k-points, bands at 4 k-points): 17 s on 4 vCPUs (AMD EPYC).", "Our DFT code, r²SCAN DFPT Γ-point phonons, permittivity and Born charges with their ground state (12 atoms, 96 k-points, further k-points of its own for the field's response): 32 s on 16 vCPUs (AMD EPYC).", "pydefect, finite-size charge corrections, 59 runs: 2 to 3 s each on 4 vCPUs, summing to 2.2 min.", "Its runs, timed or not, include those on the perfect crystal, and the semilocal search for the defect's structures."]}}